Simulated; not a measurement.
{"formula": "RaCaMgAs2", "space_group": "Cmc2_1", "property": "spin–orbit splittings at the band edges", "method": {"name": "r²SCAN with spin–orbit coupling", "program": "dft", "known_error": "In our tests on 11 semiconductors with no atom heavier than tellurium, r²SCAN's split-off energies were typically 5% under the measured ones (in Carrier and Wei, arXiv:cond-mat/0403409), while its gaps are usually too narrow, and its spin splittings have had only one test against measurement (Sakano et al., arXiv:1205.3005)."}, "notes": ["The bands, and so the gap, were made self-consistent with spin–orbit coupling, with no atom moved.", "Coordinates of k are in the reciprocal axes of the conventional cell.", "The remaining notes are on the crystal's structure and ground state.", "Nearly all the compounds of Ra from which the hull is built are copies of like elements' compounds, so a missing competing phase is likelier than usual."], "caution": "Some of these results are doubtful; see the notes after them.", "values": {"r²SCAN_gap_without_the_coupling_eV": 1.03, "r²SCAN_gap_with_the_coupling_eV": 1.0, "valence_top_at": "near k = (0.03, 0.01, 0)", "conduction_bottom_at": "near k = (0, 0.99, 0)", "valence_spin_splitting_meV": 23, "valence_spin_splitting_coefficient_α_eV_Å": 0.36, "conduction_spin_splitting_meV": 0, "conduction_spin_splitting_coefficient_α_eV_Å": "under 0.05"}, "structure": {"cell": {"a": 4.485, "b": 18.11, "c": 7.128}, "sites": [["Ra", "4a", 0, 0.1978, 0], ["Ca", "4a", 0, 0.0241, 0.2863], ["Mg", "4a", 0, 0.4091, 0.1179], ["As", "4a", 0, 0.1591, 0.5236], ["As", "4a", 0, 0.4474, 0.4951]], "relaxed_in": "r²SCAN+rVV10", "starting_structure": "a guess, made by putting other elements into another crystal's structure, with its cell estimated from like compounds, by learned potentials and a fit to DFT's volumes"}, "ground_state": {"method": "r²SCAN+rVV10", "program": "dft", "energy_above_hull_meV_per_atom": 0, "magnetic_order": "none"}, "notes_on_the_results": {"notes": ["Without the coupling, the valence edge at Γ has three levels within 378 meV. With it, the second pair of levels there lies 272 meV lower than the first, and the third 522 meV lower. The closest fit to one threefold level has a split-off energy of 296 meV. That doesn't count as a value, since levels so far apart may be unrelated, and fit by chance.", "Without the coupling, the conduction edge isn't a threefold level that lies clear of the other bands, so it gets no split-off energy.", "Spins at the valence edge: the band's two branches lie 23 meV apart. The edge lies 0.036 Å⁻¹ from Γ, where time reversal makes them meet, and 7.0 meV higher than the band there. Near Γ they part by 2αk, with a linear coefficient α of 0.36 eV Å along [1 0 0], 0.18 along [0 1 0], and next to nothing at right angles to both. The spins turn the opposite way to k as k goes round the point, in Dresselhaus's pattern. Their component along any one axis makes up at most 81% of their squared length, with each direction of k weighted by its splitting squared. Rashba's pattern makes up 11% of the spins' squared length, with the same weights.", "Spins at the conduction edge: the band's two branches lie within 1 meV of each other. Near the zone-boundary point k = (0, 1, 0) they have no splitting that is linear in k, or one with a coefficient under 0.05 eV Å. The fit gives about 0.024, which is too small to be resolved here.", "The remaining notes are on the crystal's structure and ground state.", "At its size, the gap in r²SCAN+rVV10 is typically 20 to 40% too narrow, by our tests, and can be under half the real one."]}, "run_times": {"this_property": ["r²SCAN single point, 2 runs (10 atoms): 25 s (36 k-points) and 47 s (160 k-points) on 4 vCPUs (Intel Xeon).", "r²SCAN single point with band energies, 2 runs (10 atoms, 36 k-points): 49 s (bands at 17 k-points) and 91 s (bands at 62 k-points) on 4 vCPUs (Intel Xeon).", "r²SCAN+SOC single point with band energies (10 atoms, 36 k-points, with a search for the band edges over many further k-points): 6.5 min on 16 vCPUs (Intel Xeon).", "Together these used 2.0 vCPU-hours."]}}